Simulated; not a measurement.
{"formula": "Co2Al5", "space_group": "P6_3/mmc", "property": "sound speeds, the Debye temperature, and rough estimates of the thermal conductivity", "method": {"name": "Christoffel's equation for sound, starting from the crystal as relaxed in OFR2", "program": "VASP 6.6.1", "run_in": "OFR2", "by_quantity": ["Debye temperature, longitudinal speed of sound, transverse speed of sound: OFR2, from the elastic constants"], "in_general": "The elastic constants, from strained cells in the ground state's own method, give the speeds and the Debye temperature. Cahill's model gives the conductivity of a glass, and Slack's formula a rough one for the crystal, with no scattering calculated and the anharmonicity guessed from Poisson's ratio. In our test on 51 measured crystals, with r²SCAN's elastic constants, Slack's was typically off by a factor of 2.6, either way. The ground state's own program gives the stresses. Our own scripts fit the elastic constants to them, and apply the published formulas."}, "values": {"longitudinal_sound_speed_of_a_polycrystal_in_km/s": 7.63, "shear_sound_speed_of_a_polycrystal_in_km/s": 4.54, "Debye_mean_of_the_sound_speeds_in_km/s": 5.02, "highest_sound_speed_in_any_direction_in_km/s": 7.96, "lowest_sound_speed_in_any_direction_in_km/s": 4.19, "acoustic_impedance_of_a_polycrystal_in_MRayl": 34.1, "Debye_temperature_from_the_elastic_constants_in_K": 629, "least_lattice_thermal_conductivity_at_300_K_by_Cahill's_model_in_W/(m_K)": 1.29, "lattice_thermal_conductivity_at_300_K_by_Slack's_formula_in_W/(m_K)": null}, "structure": {"cell": {"a": 7.604, "c": 7.508}, "sites": [["Co", "2c", "1/3", "2/3", 0.25], ["Co", "6h", 0.873, 0.746, 0.25], ["Al", "2a", 0, 0, 0], ["Al", "6h", 0.5315, 0.063, 0.25], ["Al", "12k", 0.1937, 0.3874, 0.061]], "relaxed_in": "OFR2", "starting_structure": "a measured one from the Crystallography Open Database"}, "notes_on_the_results": {"notes": ["Sound, from the elastic constants by VASP's OFR2: in a polycrystal 7.63 km/s lengthwise and 4.54 in shear, from a bulk modulus of 137 GPa, a shear modulus of 92.2 GPa and a density of 4.47 g/cm³. Its acoustic impedance is 34.1 MRayl.", "The three waves' speeds in km/s are 7.43, 4.78 and 4.19 along a; 7.96, 4.78 and 4.78 along c. Over all directions they range from 4.19 to 7.96.", "Debye temperature: 629 K, from a mean speed of 5.02 km/s, which is over the single crystal's directions and weights the slowest waves most.", "Cahill's model gives 1.29 W/(m K) at 300 K for the conductivity that its lattice would have as a glass, which is roughly the least that it could have.", "In OFR2 it is a metal, whose electrons carry and scatter heat, so Slack's estimate is left out."]}, "run_times": {"this_calculation": ["The learned potential PET-OMat, finite-difference Hessian to precondition DFT's relaxation, 4 runs (28 atoms): 11 to 14 s each on 4 vCPUs (AMD EPYC), summing to 50 s.", "VASP, OFR2 relaxation in a fixed cell for the elastic constants, 4 runs (28 atoms, 8×8×8 k-mesh): from 18 min (2 steps) to 4.8 h (3 steps) on 32 vCPUs, summing to 6.9 h.", "Together these used 220 vCPU-hours."]}}